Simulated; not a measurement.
{"formula": "ZnIn2SnP4", "space_group": "I-42m", "property": "point defect", "of": {"defect": "Zr on In's site"}, "method": {"name": "r²SCAN supercell at one k-point, searched from several starting structures in PBEsol, corrected for its size, and set against HSE06's band edges", "program": "VASP 6.6.1, with our DFT code for the band edges and the permittivity, and pydefect 0.10.1 for the correction", "known_error": "Twenty donors' levels were 0.15 eV from measured ones on average, but the seven deeper than 0.1 eV were 0.4 off and the worst 1.4; formation energies were 0.5 eV off for Schottky and Frenkel pairs, nearly all in halides, and a like calculation of neutral oxygen vacancies was 0.8 eV off."}, "notes": ["Where Zr has a partly filled d or f shell, its levels are less sure, since r²SCAN misplaces such a shell.", "Only the nearest neighbours are listed, so longer bonds may be left out."], "caution": "Some of these results are doubtful; see the notes after them.", "values": {"host_band_gap_eV": 1.46, "stable_charges": [1, 0], "further_charges_may_be_stable": true, "transition_levels": [{"charges": "+1/0", "above_valence_band_eV": 1.12, "below_conduction_band_eV": 0.33, "kind": "electron localised at the defect"}], "formation_energy_with_fermi_level_at_valence_band_top_eV": {"+1": 1.12, "0": 2.24, "-1": 4.03}, "formation_energy_with_fermi_level_in_mid_gap_eV": 1.85, "growth_for_these_energies": {"favours_the_defect": "most", "chemical_potentials_from_elements_at_0_K_eV": {"Zr": -2.98, "In": -0.62}, "in_equilibrium_with": ["the phases into which the crystal would decompose, in its place", "solid InP from the Materials Project", "solid ZrP from the Materials Project"]}, "unpaired_electrons": {"+1": 0, "0": 1}, "capture_of_a_carrier": {"charge_before": 0, "captures": "hole", "zero_phonon_line_eV": 1.12, "relaxation_energy_eV": 0.11, "mean_phonon_energy_meV": null, "huang_rhys_factor": null, "classical_barrier_to_nonradiative_capture_eV": null, "emission_peak_if_radiative_eV": 1.02, "emission_width_at_300_K_eV": 0.17}}, "structure": {"cell": {"a": 5.775, "c": 11.587}, "sites": [["Zn", "2a", 0, 0, 0], ["In", "4d", 0, 0.5, 0.25], ["Sn", "2b", 0, 0, 0.5], ["P", "8i", 0.2401, 0.2401, 0.1189]], "relaxed_in": "r²SCAN", "starting_structure": "a calculated one, made by putting other elements into a structure from the Materials Project or the Crystallography Open Database and relaxing it with the learned potential PET-OMat"}, "ground_state": {"method": "r²SCAN", "program": "our DFT code", "energy_above_hull_meV_per_atom": 8, "magnetic_order": "none"}, "notes_on_the_results": {"notes": ["Charges from +1 to −3 were calculated, in a supercell of 48 atoms whose images lie 10.8 Å apart. There, at one mean-value k-point, away from Γ, VASP relaxed 19 defect structures with PBEsol, and then, with r²SCAN, the best at each charge that the defect held. A relaxation stops, often at its first step in the second functional, once it is predicted to gain under 4 meV more in the first or 8 meV in the second, and that gain is counted. One that runs out of steps may have up to 50 meV left. The size correction (after Kumagai and Oba) uses a static permittivity of 12.8.", "Aligned by the mean electrostatic potential, HSE06's valence-band top lies 0.26 eV below r²SCAN's, and its conduction-band bottom 0.12 eV above r²SCAN's, whose gap is 1.08 eV with the supercell's settings. These values leave out spin–orbit coupling, which narrows the ground state's gap by 0.03 eV. Unless it is said below, a deep level stays put while those edges move, so its depth changes by that edge's shift.", "At the level (+1/0) the electron is localised on a single Zr (one with 4 P neighbours). Its energy is taken from the orbital that it fills, in the distorted cell with that orbital empty, since r²SCAN would spread it out, and moves with the conduction-band bottom from r²SCAN to HSE06. It isn't known whether the defect can turn negative, since no starting structure put a second electron into the first one's distortion.", "At a charge of +1, it has 4 P at 2.55 Å, where In had 4 P at 2.55 Å. At a charge of 0 the defect has the localised electron. 62% of its orbital is on one Zr. The Zr's 4 bonds to P, of 2.55 Å, shorten by 0.02 Å.", "These energies put the crystal 8 meV per atom above its competing phases of other formulas, which is within the functional's error, so it is taken as level with them, which narrows the chemical potentials' range or fixes them.", "At a charge of 0 the defect can capture a hole from the valence-band top, which frees 1.12 eV. The atoms then move, by 1.7 amu^½ Å in mass-weighted distance, and give 0.11 eV to phonons, so the emission peaks at 1.02 eV. Of that relaxation, 0.05 eV is the correction for the cell's size, mostly for the ions' polarisation beyond it. The motion and its forces are only those within the cell. They relax too little within the cell for the phonons' energy to be told from noise, but by a classical estimate the band is 0.17 eV wide at half its height at 300 K. As it came, that energy is 24 meV, for a Huang–Rhys factor of 4.5, which is only for information. The two states' parabolas cross 2.4 eV up, which is the classical barrier to capture without light. Any error in HSE06's gap passes into these energies. With so little relaxation the barrier can't be told from noise either. In our tests in GaN, this method's emission peaks were 0.15 to 0.9 eV too low.", "With the Fermi level at the valence-band top, the formation energy is 6.34 eV at a charge of −2 and 8.60 eV at −3. By these runs those charges are never stable, and in a larger cell the defect may not keep them.", "The remaining notes are on the crystal's structure and ground state.", "At its size, the gap in r²SCAN is typically 20 to 40% too narrow, by our tests, and can be under half the real one."]}, "run_times": {"this_property": ["Our DFT code, r²SCAN single point (8 atoms, 75 k-points): 7 s on 4 vCPUs (AMD EPYC).", "Our DFT code, HSE06 single point with band energies (8 atoms, 75 k-points, bands at 3 k-points): 55 s on 16 vCPUs (AMD EPYC).", "Our DFT code, r²SCAN single point with band energies (8 atoms, 5×5×5 k-mesh, bands at 4 k-points): 8 s on 4 vCPUs (AMD EPYC).", "Our DFT code, r²SCAN DFPT Γ-point phonons, permittivity and Born charges with their ground state (8 atoms, 147 k-points, 8×8×8 k-mesh for the density and further k-points of its own for the field's response): 92 s on 16 vCPUs (AMD EPYC).", "pydefect, finite-size charge corrections, 29 runs: 2 to 4 s each on 4 vCPUs (AMD EPYC), summing to 84 s.", "Its runs, timed or not, include those on the perfect crystal, and any on an element, but not those behind its hull of competing phases."]}}